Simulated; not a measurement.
{"formula": "CaBi2O5", "space_group": "Pbca", "property": "elastic stiffness", "method": {"name": "r²SCAN, from the stresses under strains of about 1% with the atoms relaxed, at 0 K", "program": "dft", "known_error": "In our tests of r²SCAN on semiconductors and insulators without moments, the bulk modulus was typically 6% from the measured one (167 crystals), and the shear modulus 4%, mostly too high (57)."}, "notes": ["The constants are the independent ones, in Voigt's notation, with x along a and y in the plane of a and b.", "The first three moduli are a polycrystal's, as Hill's means of Reuss's and Voigt's bounds, and they give the sound speeds and the Debye temperature. The hydrostatic bulk modulus is a single crystal's, in the limit of zero pressure. The minimum conductivity is Cahill's estimate of what vibrations alone would carry in the same solid fully disordered, at high temperature, and isn't the crystal's.", "An elastically stable crystal can still have unstable vibrations.", "The values leave out spin–orbit coupling."], "caution": "The crystal's structure or ground state is in some doubt; see the notes after the results.", "structure": {"cell": {"a": 5.641, "b": 16.486, "c": 10.571}, "sites": [["Ca", "8c", 0.0061, 0.0918, 0.1449], ["Bi", "8c", 0.0255, 0.7606, 0.147], ["Bi", "8c", 0.0543, 0.5613, 0.8767], ["O", "8c", 0.0915, 0.1707, 0.6915], ["O", "8c", 0.219, 0.0049, 0.7309], ["O", "8c", 0.1579, 0.0544, 0.4594], ["O", "8c", 0.2516, 0.6851, 0.2688], ["O", "8c", 0.3192, 0.6258, 0.9592]], "relaxed_in": "r²SCAN", "starting_structure": "a calculated one from the Materials Project"}, "values": {"bulk_modulus_GPa": 81.3, "shear_modulus_GPa": 40.2, "young_modulus_GPa": 104, "poisson_ratio": 0.29, "elastically_stable": true, "elastic_constants_GPa": {"C11": 162, "C12": 54.9, "C13": 55.0, "C22": 130, "C23": 60.2, "C33": 108, "C44": 31.0, "C55": 50.2, "C66": 50.5}, "density_g_per_cm3": 7.27, "hydrostatic_bulk_modulus_GPa": 80.4, "bulk_modulus_bounds_GPa": [80.4, 82.1], "shear_modulus_bounds_GPa": [38.9, 41.6], "universal_anisotropy_index": 0.37, "bulk_over_shear_modulus": 2.02, "young_moduli_along_x_y_z_GPa": [128, 91.7, 73.3], "linear_compressibilities_along_x_y_z_per_TPa": [2.96, 3.84, 5.64], "longitudinal_sound_speed_km_per_s": 4.31, "transverse_sound_speed_km_per_s": 2.35, "mean_sound_speed_km_per_s": 2.62, "debye_temperature_K": 314, "minimum_lattice_thermal_conductivity_W_per_m_K": 0.81}, "ground_state": {"method": "r²SCAN", "program": "dft", "energy_above_hull_meV_per_atom": 8, "magnetic_order": "none"}, "notes_on_the_results": {"notes": ["The remaining notes are on the crystal's structure and ground state.", "The crystal's relaxation moved far from the starting structure.", "At its size, the gap in r²SCAN is typically 20 to 40% too narrow, by our tests, and can be under half the real one."]}, "run_times": {"this_property": ["r²SCAN relaxation in a fixed cell for the elastic constants, 5 runs (64 atoms, 30 k-points): from 87 s (6 steps) to 4.7 min (8 steps) on 16 vCPUs (AMD EPYC), summing to 12 min.", "r²SCAN relaxation in a fixed cell for the elastic constants, 2 runs (64 atoms, 30 k-points): 6 s (4 steps) and 8 s (7 steps) on one H100 GPU.", "Together these used 3.2 vCPU-hours and 13 s of an H100."]}}